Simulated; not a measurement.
{"formula": "RbSm3F10", "space_group": "Fm-3m", "property": "relaxed structure and formation energy", "method": {"name": "r²SCAN", "program": "our DFT code", "known_error": "On compounds of trivalent lanthanides with 4f in the core in our tests, it missed measured volumes by 1.5% and five formation enthalpies by 0.1 eV per atom on average. Its competing phases and elements may have used any of our builds. Put on one zero, their energies agreed within 0.13 meV per atom in nine of ten, but about one magnetic run in fifty ended in another state."}, "notes": ["A learned potential took the relaxation's first steps, and DFT finished it. No distortion of lower symmetry was looked for, except any that an order of spins or orbitals brings, so the crystal may be unstable against one.", "The hull is built from a list of measured and predicted phases of these elements, in the same method. Most of those were relaxed by a learned potential and then loosely by DFT, which in a few left the potential's cell as it was.", "A label such as F1 counts that element's sites, in the structure's order.", "The formation energy is relative to bcc Rb, rhombohedral Sm and F₂ molecules.", "Our list of phases has no other structure of this formula, so none was compared.", "Sm is calculated as trivalent, with its 4f electrons held in the core, so their moment and levels are left out. Its PAW file is pslibrary's, regenerated with an added f projector that was set by agreement with VASP.", "Holding 4f in the core leaves false steps in formation energy from one lanthanide to the next. The energy above the hull mostly cancels these steps. A frozen 4f shell overstates the lanthanides' contraction. In our r²SCAN tests against measured cells, insulators' volumes were typically 2% too large with Pr or Nd and 1 to 2% too small with Dy to Tm, against 0.5% too large with Y, La or Lu. Sm's empty 4f level may really lie below the conduction band, and narrow the gap.", "The gap in r²SCAN is usually too narrow, unless a real 4f level lies inside it."], "values": {"formation_energy_eV_per_atom": -4.281, "energy_above_hull_meV_per_atom": 0, "band_gap_eV": 7.5, "gap_is_direct": true, "least_direct_gap_eV": 7.5, "density_g_per_cm3": 5.77, "volume_Å3_per_atom": 14.94, "magnetic_order_without_4f_moments": "none", "dimensions_of_bonding": 3, "is_polar": false, "nearest_neighbours_Å": {"Sm–F": 2.27, "Rb–F": 2.86}, "neighbours": {"Rb": "16 F (4 at 2.86 and 12 at 3.29 Å)", "Sm": "8 F (4 at 2.27 and 4 at 2.41 Å) [SmF₈ square antiprism]", "F1": "3 Sm at 2.41 Å and 1 Rb at 2.86 Å", "F2": "2 Sm at 2.27 Å (149° apart) and 2 Rb at 3.29 Å"}, "lowest_mixture_of_other_formulas": [{"formula": "SmF3", "space_group": "Pnma", "share_of_atoms": 0.571, "formation_energy_eV_per_atom": -4.491, "structure_is_from": "the Materials Project"}, {"formula": "RbSmF4", "space_group": "Pnma", "share_of_atoms": 0.429, "formation_energy_eV_per_atom": -3.999, "structure_is_by_analogy": true}], "energy_above_that_mixture_meV_per_atom": -1}, "measured": ["Measured at an unlisted temperature: a = 11.858 Å (McMillen et al., Acta Crystallographica B, 2015; COD 2107298). The relaxed volume is 0.3% larger. In the measured cell, the relaxed fractional coordinates put every atom within 0.05 Å of its measured place.", "Measured: volume 14.89 Å³/atom (293 K, diffraction)."], "structure": {"cell": {"a": 11.871}, "sites": [["Rb", "8c", 0.25, 0.25, 0.25], ["Sm", "24e", 0.2604, 0, 0], ["F", "32f", 0.3892, 0.3892, 0.3892], ["F", "48h", 0, 0.1659, 0.1659]], "relaxed_in": "r²SCAN", "before_relaxation": {"source": "a measured one from the Crystallography Open Database", "space_group": "Fm-3m", "cell": {"a": 11.858}, "sites": [["Rb", "8c", 0.25, 0.25, 0.25], ["Sm", "24e", 0.2577, 0, 0], ["F", "32f", 0.3893, 0.3893, 0.3893], ["F", "48h", 0, 0.1686, 0.1686]]}}, "notes_on_the_results": {"notes": ["Through its 8 F, Sm shares edges with 4 Sm, and corners with 4 Sm. That count leaves out Rb.", "The relaxed crystal is itself among the listed phases, one from the Materials Project, and the Materials Project or the COD lists a sample in its space group.", "No moments survive from a start with parallel spins.", "The band gap is direct, at Γ."]}, "run_times": {"relaxation_and_ground_state": ["The learned potential PET-OMat, first guess at the structure, which DFT may not use (28 atoms): 13 s on 4 vCPUs (AMD EPYC).", "Our DFT code, r²SCAN single point, 2 runs (28 atoms): 16 s (5×5×5 k-mesh) and 17 s (3×3×3 k-mesh, spin-polarised) on 4 vCPUs (AMD EPYC).", "Our DFT code, r²SCAN relaxation (28 atoms, 3×3×3 k-mesh, 5 steps): 18 s on 4 vCPUs (AMD EPYC).", "Our DFT code, r²SCAN single point with band energies (28 atoms, 3×3×3 k-mesh, bands at 22 k-points): 8 s on 16 vCPUs (AMD EPYC).", "Our DFT code, r²SCAN single point with band energies (28 atoms, 3×3×3 k-mesh, bands at 2 k-points): 11 s on 4 vCPUs (AMD EPYC).", "Together these used 7.1 vCPU-minutes."]}}